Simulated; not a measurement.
{"formula": "Sc6MoO12", "space_group": "R-3", "property": "point defect", "of": {"defect": "Sc on Mo's site"}, "method": {"name": "r²SCAN supercell at one k-point, searched from several starting structures in PBEsol, corrected for its size, and set against HSE06's band edges", "program": "VASP 6.6.1, with our DFT code for the band edges and the permittivity, and pydefect 0.10.1 for the correction"}, "notes": ["Charges from +1 to −3 were calculated, in a supercell of 114 atoms whose images lie 11.0 Å apart. There, at one mean-value k-point, away from Γ, VASP relaxed 18 defect structures with PBEsol, and then, with r²SCAN, the best at each charge that the defect held. A relaxation stops, often at its first step in the second functional, once it is predicted to gain under 4 meV more in the first or 8 meV in the second, and that gain is counted. One that runs out of steps may have up to 50 meV left. The size correction (after Kumagai and Oba) uses a static permittivity of 26 to 48 by axis.", "This Sc has no valence electron left to give once the defect's charge is −3, so at +1 the further holes are on the host's atoms. Only the nearest neighbours are listed, so longer bonds may be left out.", "The remaining notes are on the crystal's structure and ground state.", "The gap in r²SCAN is typically 20 to 30% too narrow, by our tests."], "caution": "Some of these results are doubtful; see the notes after them.", "values": {"stable_charges": null, "transition_levels": null, "formation_energy_with_fermi_level_at_valence_band_top_eV": null, "formation_energy_with_fermi_level_in_mid_gap_eV": null}, "structure": {"cell": {"a": 9.228, "c": 8.729}, "sites": [["Sc", "18f", 0.0336, 0.2504, 0.6391], ["Mo", "3a", 0, 0, 0], ["O", "18f", 0.0251, 0.185, 0.8798], ["O", "18f", 0.0245, 0.217, 0.3946]], "relaxed_in": "r²SCAN", "starting_structure": "a calculated one from the Alexandria database"}, "ground_state": {"method": "r²SCAN", "program": "our DFT code", "energy_above_hull_meV_per_atom": 9, "magnetic_order": "none"}, "notes_on_the_results": {"notes": ["The band edges are HSE06's, by our DFT code, 3.8 eV apart. Aligned by the mean electrostatic potential, HSE06's valence-band top lies 0.66 eV below r²SCAN's, and its conduction-band bottom 0.33 eV above r²SCAN's, whose gap is 2.81 eV with the supercell's settings. Unless it is said below, a deep level stays put while those edges move, so its depth changes by that edge's shift.", "The defect's levels aren't settled, since at a charge of −1 a run didn't finish or didn't settle.", "The study goes on without counting those runs of the defect, so none of the numbers below is settled. As the Fermi level rises through the gap, the defect's charge goes from +1 to 0, then −2, then −3. (+1/0) lies 1.07 eV above the valence-band top and 2.73 eV below the conduction-band bottom. (0/−2) lies 1.11 eV above the valence-band top and 2.69 eV below the conduction-band bottom. It takes more than one electron at once (negative U), and there the charge −1 lies 0.20 eV higher. (−2/−3) lies 1.12 eV above the valence-band top and 2.67 eV below the conduction-band bottom: its hole traps itself on a pair of O that were 2.65 Å apart. That comes from the closed shell's own orbital, counted from the band edge, which avoids the self-interaction that spreads such a carrier. This level moves with that edge, so HSE06's shift is no part of its depth.", "At a charge of −3, it has 6 O at 2.09 Å, where Mo had 6 O at 1.92 Å. At a charge of 0, with one unpaired electron and 74% of the atoms' spin on two O, it has 6 O at 1.94 to 2.23 Å, where Mo had 6 O at 1.92 Å, and lies 0.3 Å off the site, and one O atom has moved 1.5 Å off its site, and two O have formed a bond of 1.43 Å. At a charge of +1, it has 6 O at 1.91 to 2.23 Å, where Mo had 6 O at 1.92 Å, and lies 0.4 Å off the site, and one O atom has moved 1.7 Å off its site, and two O have formed a bond of 1.45 Å. At a charge of −2 the defect has the trapped hole. It is shared by two O, which close from 2.65 to 2.36 Å and hold 47% and 28% of its orbital.", "Formation energy, not settled: 2.84 eV with the Fermi level in mid-gap (4.12 eV at the valence-band top and −2.86 eV at the conduction-band bottom), under the conditions of growth that favour the defect most, with chemical potentials, counted from the elements at 0 K, of −7.99 eV for Sc and −5.38 eV for Mo, in equilibrium with O₂ gas at 1000 K and 1 bar, solid Sc₂O₃ from the Materials Project and solid Sc₂Mo₃O₁₂ from the Materials Project. Under the conditions that favour it least, it costs 1.88 eV more. Where the energy is below zero, the defect would form until it had moved the Fermi level. These energies put the crystal 9 meV per atom above its competing phases of other formulas, which is within the functional's error, so it is taken as level with them, which narrows the chemical potentials' range or fixes them.", "At a charge of 0 the defect can capture an electron from the conduction-band bottom, which frees 2.49 eV. Its luminescence isn't settled, since its levels aren't, so these numbers are only for information. The atoms then move, by 5.1 amu^½ Å in mass-weighted distance, and give 1.06 eV to phonons, so the emission peaks at 1.43 eV. Of that relaxation, 0.31 eV is the correction for the cell's size, mostly for the ions' polarisation beyond it. The motion and its forces are only those within the cell. By the forces that set off that motion, the phonons' mean energy is 62 meV, and so the Huang–Rhys factor is 17. That makes the band 0.61 eV wide at half its height in the cold, and 0.66 eV at 300 K. The two states' parabolas cross 0.48 eV up, which is the classical barrier to capture without light. Any error in HSE06's gap passes into these energies. This capture is at the level (0/−1), 1.31 eV above the valence-band top and 2.49 eV below the conduction-band bottom. That isn't among the levels above, since the state at a charge of −1 misses being stable by 0.20 eV where it comes nearest. In that state, it has 6 O at 1.96 to 2.15 Å, where Mo had 6 O at 1.92 Å, and lies 0.3 Å off the site, and one O atom has moved 0.7 Å off its site, and two O have formed a bond of 1.52 Å.", "At a charge of −1 at least one starting structure didn't settle, or rearranged the whole cell, and is left out. Where Sc has a partly filled d or f shell, its levels are less sure, since r²SCAN misplaces such a shell."], "on_the_method": {"known_error": "This sort of defect wasn't checked systematically, but donors' levels deeper than 0.1 eV were 0.4 eV from measured ones on average, and anion vacancies' 0.6 eV; formation energies were 0.5 eV off for Schottky and Frenkel pairs, nearly all in halides, and a like calculation of neutral oxygen vacancies was 0.8 eV off."}}, "run_times": {"this_property": ["Our DFT code, r²SCAN single point (19 atoms, 54 k-points): 12 s on 4 vCPUs (Intel Xeon 6975P-C).", "Our DFT code, HSE06 single point with band energies (19 atoms, 54 k-points, bands at 6 k-points): 1.7 min on 16 vCPUs (AMD EPYC).", "Our DFT code, r²SCAN single point with band energies (19 atoms, 100 k-points, bands at 4 k-points): 14 s on 4 vCPUs (Intel Xeon Platinum 8488C).", "Our DFT code, r²SCAN DFPT Γ-point phonons, permittivity and Born charges with their ground state (19 atoms, 81 k-points, further k-points of its own for the field's response): 41 s on 16 vCPUs (AMD EPYC).", "pydefect, finite-size charge corrections, 27 runs: 2 to 6 s each on 4 vCPUs, summing to 76 s.", "Its runs, timed or not, include those on the perfect crystal, and any on an element, but not those behind its hull of competing phases."]}}